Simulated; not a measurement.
{"formula": "SrAu9Bi2", "space_group": "R-3m", "property": "electric field gradients and quadrupole couplings", "method": {"name": "r²SCAN", "program": "dft", "known_error": "These runs use's own PAW data, which differ from the ground state's."}, "notes": ["Spin–orbit coupling is left out, which can move the gradients at and beside Au and Bi. In our tests it moved some heavy elements' by next to nothing, and Bi's in Bi₂Se₃ by over half."], "structure": {"cell": {"a": 5.667, "c": 27.77}, "sites": [["Sr", "3a", 0, 0, 0], ["Au", "3b", 0, 0, 0.5], ["Au", "6c", 0, 0, 0.3334], ["Au", "18h", 0.1655, 0.8345, 0.2504], ["Bi", "6c", 0, 0, 0.1492]], "relaxed_in": "r²SCAN", "starting_structure": "a calculated one from the Alexandria database"}, "values": {"sites": {"Sr": {"Vzz_1e21_V_per_m2": 3.93, "asymmetry": 0.0, "isotope": "87Sr", "quadrupole_coupling_size_MHz": 29.0, "highest_NQR_line_MHz": 4.83}, "Au1": {"Vzz_1e21_V_per_m2": -21.1, "asymmetry": 0.0, "isotope": "197Au", "quadrupole_coupling_size_MHz": 279, "highest_NQR_line_MHz": 140}, "Au2": {"Vzz_1e21_V_per_m2": -29.8, "asymmetry": 0.0, "isotope": "197Au", "quadrupole_coupling_size_MHz": 394, "highest_NQR_line_MHz": 197}, "Au3": {"Vzz_1e21_V_per_m2": -20.7, "asymmetry": 0.6, "isotope": "197Au", "quadrupole_coupling_size_MHz": 274, "highest_NQR_line_MHz": 145}, "Bi": {"Vzz_1e21_V_per_m2": -10.1, "asymmetry": 0.0, "Vzz_axis": "along c", "isotope": "209Bi", "quadrupole_coupling_size_MHz": 103, "highest_NQR_line_MHz": 17.2}}}, "ground_state": {"method": "r²SCAN", "program": "dft", "energy_above_hull_meV_per_atom": 16, "magnetic_order": "none"}, "notes_on_the_results": {"notes": ["The gradients are for atoms at rest. Vzz is the tensor's principal value of largest size. A coupling is the size of eQVzz/h, for the isotope's tabulated quadrupole moment Q (Stone, IAEA, INDC(NDS)-0833, 2021, and for Bi arXiv:2503.19488). A site's number counts its element's sites in the structure's order.", "By Löwdin's projections in the DFT code, Bi's p orbital along the axis of Vzz holds 1.16 electrons, and the two across it 1.05 each on average. These counts move charge from anions to cations, so they compare only between sites with like neighbours, and to about 0.03 electron. In our tests an imbalance of under 0.2 electron followed the gradient poorly.", "The gradient at Au1, Au2 and Au3 is less sure than the known error says. Those of linear gold(I) were 11 to 38% too small, and those of square-planar gold(III) up to 1.9 mm/s off, most of all where the measured one is near zero.", "At Sr, Au1, Au2 and Au3, a coarser mesh of k-points may change the gradient by up to a quarter, or by 0.04 × 10²¹ V/m² where it is small."]}, "run_times": {"this_property": ["r²SCAN single point with electric field gradients (12 atoms, 864 k-points): 75 s on 4 vCPUs (Intel Xeon).", "r²SCAN single point with electric field gradients on a coarser k-mesh as a check (12 atoms, 392 k-points): 18 s on 4 vCPUs (Intel Xeon).", "r²SCAN single point (12 atoms, 392 k-points): 51 s on 4 vCPUs (Intel Xeon).", "Together these used 9.6 vCPU-minutes."]}}